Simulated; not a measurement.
{"formula": "Ba2B4Se13", "space_group": "P2_1/c", "property": "point defect", "of": {"defect": "Br on Se's site", "site": ["Se", "4e", 0.4552, 0.2255, 0.9426]}, "method": {"name": "DD-RSH-CAM supercell at one k-point, with the atoms held where r²SCAN left them after a search in PBEsol, and corrected for its size", "program": "VASP 6.6.1, with our DFT code for the band gap and the permittivities, and pydefect 0.10.1 for the correction", "known_error": "Seventeen donors' levels were 0.19 eV from measured ones on average, but the six deeper than 0.1 eV were 0.4 off and the worst 1.7."}, "notes": ["Charges from +1 to −1 were calculated, in a supercell of 76 atoms whose images lie 11.8 Å apart. There, at one mean-value k-point, away from Γ, VASP relaxed 13 defect structures with PBEsol, and then, with r²SCAN, the best at each charge that the defect held. A relaxation stops, often at its first step in the second functional, once it is predicted to gain under 4 meV more in the first or 8 meV in the second, and that gain is counted. One that runs out of steps may have up to 50 meV left. The size correction (after Kumagai and Oba) uses a static permittivity of 8.4 to 11.1 by axis. Of three sites it is on the one that is lowest at a charge of +1, by 0.36 and 0.46 eV in PBEsol. Its other charges were started only there, and on another site its levels may differ. Of the 13 sites that Se has, only three were calculated.", "Only the nearest neighbours are listed, so longer bonds may be left out.", "The remaining notes are on the crystal's structure and ground state.", "The gap in r²SCAN is typically 20 to 30% too narrow, by our tests."], "caution": "Some of these results are doubtful; see the notes after them.", "structure": {"cell": {"a": 12.89, "b": 11.791, "c": 13.103, "beta": 103.54}, "sites": [["Ba", "4e", 0.1028, 0.1008, 0.2197], ["Ba", "4e", 0.3624, 0.5909, 0.1081], ["B", "4e", 0.0299, 0.726, 0.0876], ["B", "4e", 0.2167, 0.2204, 0.52], ["B", "4e", 0.2368, 0.7314, 0.2948], ["B", "4e", 0.4842, 0.7269, 0.3993], ["Se", "4e", 0.0395, 0.1501, 0.8381], ["Se", "4e", 0.0864, 0.1153, 0.4878], ["Se", "4e", 0.1026, 0.6823, 0.4905], ["Se", "4e", 0.1323, 0.6254, 0.1951], ["Se", "4e", 0.1655, 0.6734, 0.8915], ["Se", "4e", 0.1849, 0.1131, 0.9844], ["Se", "4e", 0.2821, 0.2061, 0.6777], ["Se", "4e", 0.2976, 0.6422, 0.7144], ["Se", "4e", 0.3107, 0.1433, 0.433], ["Se", "4e", 0.3543, 0.621, 0.3706], ["Se", "4e", 0.419, 0.1545, 0.1857], ["Se", "4e", 0.4415, 0.6087, 0.8637], ["Se", "4e", 0.4552, 0.2255, 0.9426]], "relaxed_in": "r²SCAN", "starting_structure": "a measured one from the Crystallography Open Database"}, "values": {"host_band_gap_eV": 2.71, "stable_charges": [1, 0, -1], "transition_levels": [{"charges": "+1/0", "above_valence_band_eV": 1.15, "below_conduction_band_eV": 1.56}, {"charges": "0/-1", "above_valence_band_eV": 1.24, "below_conduction_band_eV": 1.47}]}, "ground_state": {"method": "r²SCAN", "program": "our DFT code", "energy_above_hull_meV_per_atom": 0, "magnetic_order": "none"}, "notes_on_the_results": {"notes": ["VASP then ran DD-RSH-CAM on three of the defect's structures and on the perfect cell, with the atoms held. Those are the states that were stable in r²SCAN or might become so, and the hybrid hasn't tested any other charge. The valence-band top is the perfect cell's highest level, moved by r²SCAN's step from its k-point to the true top, and the gap of 2.7 eV is DD-RSH-CAM's by our DFT code. DD-RSH-CAM's share of exact exchange falls from 100% at short range to 17% at long range, which is the inverse of the crystal's electronic permittivity, and is half way between at 0.4 Å.", "As the Fermi level rises through the gap, the defect's charge goes from +1 to 0, then −1. (+1/0) lies 1.15 eV above the valence-band top and 1.56 eV below the conduction-band bottom. (0/−1) lies 1.24 eV above the valence-band top and 1.47 eV below the conduction-band bottom.", "Counting from the valence-band top, the study from r²SCAN's energies, in HSE06's gap of 2.2 eV, has (+1/0) at 0.78 eV; (0/−1) at 0.91 eV. That puts (+1/0) 1.47 eV and (0/−1) 1.34 eV below HSE06's conduction-band bottom.", "At a charge of +1, it has 1 B at 2.07 Å, where Se had 1 B at 2.04 Å and 1 Se at 2.40 Å (of which 1 Se is now 3.41 Å away), and one Se atom has moved 1.1 Å away from the defect's site. At a charge of 0, with one unpaired electron and 85% of the atoms' spin on two Se, it has 1 B at 2.05 Å, where Se had 1 B at 2.04 Å and 1 Se at 2.40 Å (of which 1 Se is now 3.41 Å away), and lies 0.3 Å off the site, and one Se atom has moved 0.7 Å away from the defect's site. At a charge of −1, it has 1 B at 2.05 Å, where Se had 1 B at 2.04 Å and 1 Se at 2.40 Å (of which 1 Se is now 3.49 Å away), and lies 0.8 Å off the site.", "The charge 0 is stable by only 0.05 eV, which is within this method's error, so it may not be stable at all."]}, "run_times": {"this_property": ["Our DFT code, r²SCAN DFPT permittivity and Born charges with their ground state (76 atoms, 8 k-points, further k-points of its own for the field's response): 8.2 min on 16 vCPUs (AMD EPYC).", "Our DFT code, RPA@r²SCAN dielectric matrix at one q-point with its ground state (76 atoms, 1 k-point, 8,076 empty bands, 100 eV screening cutoff): 55 min on 16 vCPUs (AMD EPYC).", "Our DFT code, DD-RSH-CAM single point (76 atoms, 2 k-points): 29 min on 32 vCPUs (Intel Xeon).", "Our DFT code, DD-RSH-CAM's screened stand-in single point with band energies (76 atoms, 2 k-points, bands at 1 k-point): 81 min on 32 vCPUs (Intel Xeon).", "Our DFT code, r²SCAN single point (76 atoms, 6 k-points): 21 s on 16 vCPUs (AMD EPYC).", "Our DFT code, HSE06 single point with band energies (76 atoms, 2 k-points, bands at 1 k-point): 45 min on 32 vCPUs (AMD EPYC).", "Our DFT code, r²SCAN single point with band energies (76 atoms, 12 k-points, bands at 4 k-points): 39 s on 16 vCPUs (AMD EPYC).", "Our DFT code, r²SCAN DFPT Γ-point phonons, permittivity and Born charges with their ground state (76 atoms, 8 k-points, further k-points of its own for the field's response): 32 min on 16 vCPUs (AMD EPYC).", "pydefect, finite-size charge corrections, 14 runs: 2 to 3 s each on 4 vCPUs, summing to 31 s.", "Its runs, timed or not, include those on the perfect crystal, and the semilocal search for the defect's structures."]}}